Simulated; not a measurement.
{"material": "amorphous SiO₂/largely crystalline HfO₂ with an oxide layer of 75% Lu and 25% Rb", "family": "dipole layers between amorphous silica and largely crystalline hafnia", "design": {"dopant": "Rb", "codopant": "Lu", "share": 75}, "added_cations_1e14_per_cm2": {"Lu": 5.44, "Rb": 1.81}, "method": "Learned potentials made this structure. NEP89 quenched the two films, and PET-MAD relaxed them, and then, with every mass set to 25 u, melted the middle of the stack at 5000 K, held it at 3200 K for 4.5 ps, cooled it to 1400 K in 9 ps and then to 100 K, and relaxed it. r²SCAN at 500 eV (PAW, Γ point, dipole correction) then relaxed it for up to 12 steps, towards 0.12 eV/Å. Atoms tagged 0 stayed where the potentials put them, and those tagged 2 moved as one body. The undoped stacks' and crystalline oxides' values were calculated beforehand in the DFT code, with the same PAW files. A threshold shift is the vacuum step of a blank, which is the same stack with a layer of HfO₂, less this stack's.", "check_against_measurements": "This method missed its check: for six elements, differences between mean shifts were 0.32 V off, where 0.25 was allowed and predicting no change gives 0.44. That supports a large change's direction, and not its size. The other quantities are unchecked. No measured shift was compared for Lu. No measured shift was compared for Rb.", "limits": "There is no silicon channel, gate metal or fixed charge, and the layer was put at the interface by hand. The potentials have no explicit long-range electrostatics. PET-MAD's energies favour large dipoles more than r²SCAN's do, so it probably exaggerates differences between layers. The slab's free faces can set its gap. The melt's height is fixed by an assumed volume for each oxide, which the added thickness mostly repeats.", "note": "This is one small glass. Its step scatters from glass to glass by 0.6 to 1.2 V, depending on the layer, so only the mean of many is a prediction. A state's shares are as the DFT code divides it among the atoms, and another division would give other shares.", "zero_of_the_shifts": "The blank only adds HfO₂ to HfO₂, which should shift nothing, yet its vacuum step lies 0.26 ± 0.05 V from that of the stack with no layer, for an unknown cause. So the zero of these shifts is unsure by about that much, and those from the blank were mostly more negative than the measured ones.", "threshold_shift_of_all_cells_V": {"mean": -0.663, "standard_error": 0.092, "cells": 127, "mean_from_the_stack_with_no_layer": -0.401}, "left_out_of_the_mean_because": "the gap was under 0.2 eV", "r2SCAN": {"vacuum_step_hafnia_less_silica_eV": -1.407, "slab_gap_eV": 0.006, "highest_filled_state_shares": {"O": 0.92, "Si": 0.05, "Hf": 0.01, "Lu": 0.02, "Rb": 0.0}, "lowest_empty_state_shares": {"O": 0.85, "Si": 0.1, "Hf": 0.0, "Lu": 0.05, "Rb": 0.0}, "threshold_shift_V": 0.012, "largest_force_left_eV_per_angstrom": 0.104, "dopants": {"Lu": {"effective_coordination_number": 4.45, "oxygen_bond_angstrom": 2.151, "share_of_its_oxygens_on_Si": 0.74, "share_of_its_oxygens_on_Hf": 0.3}, "Rb": {"effective_coordination_number": 7.05, "oxygen_bond_angstrom": 2.992, "share_of_its_oxygens_on_Si": 0.69, "share_of_its_oxygens_on_Hf": 0.38}}, "Si_O_Si_bridges": 38, "oxygens_on_one_Si": 18, "O_O_bonds": 0}, "structure_from_the_learned_potentials": {"cell_angstrom": [10.5, 10.5, 29.0], "elements": "O O Si O Si O O O O O Si Si O O O O O O O Si O O Si O O O O O Si O O O O Si O Si O Si O O Si O O O Si O O O Si O Si Si Si Si Si O O O O O O O O O Si Si Si Si O Si O Si O O O Hf O O O O O O O Hf Hf O O O O O Hf Hf O O O O O O Hf Hf O O Hf O Hf O O Hf Hf O Hf Hf O O Hf O Hf O O Hf O O O O O O Hf O Hf O O Hf O O O Hf O Hf Hf O O Hf Hf O O Lu O O O Lu Lu O Rb Rb Lu O O Lu Lu O O O", "tags": "111011001000011111000100110010101011101010011011010000000011000001111111212212121112222111212211112111111221122112221222212122221122111211222112111111111111111111", "positions_angstrom": [[0.704, 3.655, 11.574], [10.185, 5.052, 9.345], [2.268, 0.502, 9.382], [2.556, 7.418, 8.595], [0.348, 2.113, 11.23], [4.403, 4.65, 14.072], [2.048, 0.667, 7.768], [3.734, 3.728, 5.835], [1.545, 9.556, 9.736], [0.396, 8.59, 7.551], [4.088, 7.032, 8.245], [5.14, 9.681, 6.716], [4.251, 5.845, 7.158], [0.335, 1.312, 12.611], [8.894, 8.52, 17.869], [3.525, 2.389, 12.791], [8.74, 6.988, 10.57], [0.733, 6.297, 11.334], [7.866, 5.01, 7.446], [4.957, 4.532, 6.519], [5.914, 10.472, 7.918], [8.246, 10.492, 9.199], [1.022, 4.642, 8.408], [4.654, 8.32, 7.455], [6.836, 1.76, 10.572], [6.21, 8.958, 10.058], [7.579, 8.41, 7.746], [7.849, 2.363, 8.185], [8.257, 2.922, 15.542], [9.134, 9.117, 5.674], [9.426, 2.003, 10.424], [1.551, 3.405, 7.497], [7.025, 4.521, 9.694], [1.189, 8.236, 8.899], [5.566, 10.41, 12.257], [10.22, 6.573, 10.068], [4.562, 7.965, 12.269], [7.139, 3.821, 8.265], [4.77, 3.923, 10.809], [9.204, 5.132, 5.303], [1.596, 4.927, 11.178], [6.347, 9.361, 5.64], [3.873, 10.435, 6.043], [2.134, 4.787, 9.612], [5.737, 8.923, 11.688], [7.524, 7.031, 5.559], [6.413, 5.946, 11.611], [1.42, 1.65, 10.123], [2.306, 0.413, 6.185], [3.766, 0.616, 9.835], [7.704, 5.474, 5.897], [7.001, 9.549, 8.741], [0.225, 5.644, 5.69], [2.143, 3.384, 5.955], [7.676, 8.526, 6.121], [5.615, 3.677, 7.736], [6.231, 4.824, 5.491], [2.024, 1.841, 5.451], [4.897, 6.37, 9.505], [9.55, 3.92, 15.833], [0.423, 7.21, 5.234], [0.58, 5.734, 7.284], [1.295, 9.807, 5.519], [1.266, 4.502, 5.126], [0.193, 8.676, 5.959], [5.673, 5.15, 10.392], [7.756, 6.806, 11.898], [8.077, 1.576, 9.624], [8.62, 6.222, 13.085], [3.176, 3.792, 13.406], [2.242, 7.759, 18.171], [0.651, 8.223, 14.974], [9.21, 6.918, 22.04], [0.86, 1.8, 16.482], [7.46, 9.67, 23.813], [5.713, 8.381, 23.433], [5.716, 0.218, 18.111], [2.215, 4.398, 21.85], [7.413, 8.376, 19.851], [3.964, 1.988, 23.872], [2.326, 0.123, 18.184], [8.747, 1.605, 14.759], [10.231, 9.257, 14.14], [9.216, 3.139, 23.438], [0.462, 0.554, 22.339], [5.718, 4.389, 21.853], [0.466, 1.988, 23.867], [3.984, 0.237, 20.202], [0.509, 0.366, 20.231], [0.153, 3.397, 18.814], [9.211, 8.382, 23.432], [9.101, 9.576, 19.675], [3.958, 9.672, 23.808], [7.462, 7.23, 23.86], [2.28, 5.123, 17.805], [4.181, 6.401, 16.058], [7.774, 3.269, 19.588], [9.289, 5.948, 18.141], [7.462, 5.799, 22.333], [7.256, 1.582, 18.613], [7.398, 0.357, 20.262], [5.4, 2.542, 19.232], [5.591, 9.337, 19.711], [2.461, 2.502, 19.159], [2.277, 9.274, 19.711], [3.959, 7.232, 23.859], [3.962, 4.427, 23.805], [2.087, 4.387, 19.625], [0.678, 1.429, 18.454], [0.458, 9.673, 23.804], [3.96, 5.801, 22.333], [7.407, 7.04, 18.141], [7.456, 5.711, 20.144], [7.466, 1.986, 23.874], [3.963, 0.554, 22.345], [0.464, 4.428, 23.801], [3.947, 6.706, 17.982], [5.716, 9.64, 21.855], [2.213, 6.92, 22.035], [5.716, 3.136, 23.44], [2.215, 1.668, 22.051], [7.327, 6.861, 16.196], [5.712, 6.914, 22.043], [3.952, 8.161, 19.955], [2.21, 9.644, 21.85], [9.214, 4.393, 21.85], [2.215, 3.14, 23.436], [5.715, 1.665, 22.058], [3.979, 1.452, 18.23], [9.187, 0.73, 18.394], [9.213, 1.668, 22.054], [7.464, 0.551, 22.346], [0.523, 5.543, 20.263], [5.794, 5.322, 18.01], [3.957, 5.29, 20.005], [2.211, 8.384, 23.429], [5.571, 7.996, 18.06], [5.893, 4.364, 19.749], [0.461, 5.803, 22.328], [7.467, 4.426, 23.808], [9.206, 9.643, 21.853], [9.275, 4.65, 19.654], [0.22, 7.591, 17.683], [0.463, 7.232, 23.855], [2.742, 5.074, 12.333], [0.166, 0.792, 14.61], [2.011, 7.78, 14.275], [7.43, 2.426, 16.853], [7.206, 4.031, 14.947], [1.131, 3.913, 16.301], [3.67, 6.74, 13.697], [0.317, 8.435, 19.608], [8.378, 0.093, 12.33], [6.539, 9.516, 15.324], [4.828, 1.754, 11.219], [7.149, 8.266, 12.34], [4.207, 2.656, 16.714], [8.646, 5.784, 15.046], [5.294, 4.359, 15.956], [1.959, 3.788, 14.483], [0.0, 6.807, 15.673], [0.752, 9.056, 16.409]]}, "structure_after_r2SCAN": {"cell_angstrom": [10.5, 10.5, 29.0], "elements": "O O Si O Si O O O O O Si Si O O O O O O O Si O O Si O O O O O Si O O O O Si O Si O Si O O Si O O O Si O O O Si O Si Si Si Si Si O O O O O O O O O Si Si Si Si O Si O Si O O O Hf O O O O O O O Hf Hf O O O O O Hf Hf O O O O O O Hf Hf O O Hf O Hf O O Hf Hf O Hf Hf O O Hf O Hf O O Hf O O O O O O Hf O Hf O O Hf O O O Hf O Hf Hf O O Hf Hf O O Lu O O O Lu Lu O Rb Rb Lu O O Lu Lu O O O", "tags": "111011001000011111000100110010101011101010011011010000000011000001111111212212121112222111212211112111111221122112221222212122221122111211222112111111111111111111", "positions_angstrom": [[0.742, 3.694, 11.565], [10.174, 5.012, 9.347], [2.257, 0.495, 9.37], [2.556, 7.418, 8.595], [0.398, 2.149, 11.192], [4.551, 4.633, 13.971], [2.048, 0.667, 7.768], [3.734, 3.728, 5.835], [1.514, 9.558, 9.752], [0.396, 8.59, 7.551], [4.088, 7.032, 8.245], [5.14, 9.681, 6.716], [4.251, 5.845, 7.158], [0.448, 1.306, 12.538], [9.212, 8.558, 17.724], [3.536, 2.415, 12.725], [8.732, 7.026, 10.478], [0.758, 6.323, 11.295], [7.866, 5.01, 7.446], [4.957, 4.532, 6.519], [5.914, 10.472, 7.918], [8.234, 10.492, 9.246], [1.022, 4.642, 8.408], [4.654, 8.32, 7.455], [6.876, 1.804, 10.596], [6.21, 8.927, 10.025], [7.579, 8.41, 7.746], [7.849, 2.363, 8.185], [8.429, 2.97, 15.404], [9.134, 9.117, 5.674], [9.454, 2.04, 10.412], [1.551, 3.405, 7.497], [7.022, 4.509, 9.714], [1.189, 8.236, 8.899], [5.641, 10.461, 12.166], [10.204, 6.528, 10.05], [4.631, 8.049, 12.23], [7.139, 3.821, 8.265], [4.804, 3.962, 10.787], [9.204, 5.132, 5.303], [1.648, 4.956, 11.163], [6.347, 9.361, 5.64], [3.873, 10.435, 6.043], [2.146, 4.816, 9.592], [5.817, 8.95, 11.631], [7.524, 7.031, 5.559], [6.446, 6.005, 11.605], [1.444, 1.702, 10.06], [2.306, 0.413, 6.185], [3.757, 0.58, 9.848], [7.704, 5.474, 5.897], [7.001, 9.549, 8.741], [0.225, 5.644, 5.69], [2.143, 3.384, 5.955], [7.676, 8.526, 6.121], [5.615, 3.677, 7.736], [6.231, 4.824, 5.491], [2.024, 1.841, 5.451], [4.914, 6.4, 9.516], [9.713, 3.944, 15.754], [0.423, 7.21, 5.234], [0.58, 5.734, 7.284], [1.295, 9.807, 5.519], [1.266, 4.502, 5.126], [0.193, 8.676, 5.959], [5.699, 5.217, 10.387], [7.809, 6.862, 11.852], [8.111, 1.587, 9.617], [8.765, 6.303, 12.968], [3.27, 3.843, 13.349], [2.548, 7.928, 17.948], [0.848, 8.241, 14.879], [9.487, 7.004, 21.865], [1.092, 1.883, 16.345], [7.737, 9.756, 23.638], [5.99, 8.467, 23.259], [5.972, 0.305, 17.942], [2.492, 4.484, 21.675], [7.692, 8.46, 19.676], [4.241, 2.074, 23.697], [2.581, 0.228, 18.016], [8.932, 1.626, 14.672], [10.358, 9.265, 14.113], [9.494, 3.225, 23.263], [0.739, 0.64, 22.164], [5.995, 4.475, 21.678], [0.743, 2.074, 23.692], [4.25, 0.317, 20.02], [0.767, 0.438, 20.052], [0.424, 3.493, 18.631], [9.488, 8.468, 23.257], [9.384, 9.668, 19.504], [4.235, 9.758, 23.633], [7.739, 7.316, 23.685], [2.476, 5.302, 17.679], [4.437, 6.495, 15.896], [8.037, 3.357, 19.393], [9.57, 5.995, 17.971], [7.739, 5.884, 22.159], [7.507, 1.663, 18.453], [7.67, 0.43, 20.083], [5.658, 2.619, 19.086], [5.867, 9.428, 19.545], [2.715, 2.606, 18.999], [2.556, 9.382, 19.546], [4.236, 7.318, 23.685], [4.239, 4.513, 23.631], [2.363, 4.486, 19.485], [0.94, 1.518, 18.307], [0.735, 9.759, 23.629], [4.238, 5.887, 22.159], [7.682, 7.107, 18.024], [7.731, 5.797, 19.951], [7.743, 2.072, 23.7], [4.24, 0.64, 22.171], [0.741, 4.514, 23.626], [4.217, 6.809, 17.859], [5.993, 9.726, 21.68], [2.49, 7.006, 21.861], [5.994, 3.222, 23.265], [2.492, 1.754, 21.877], [7.587, 6.926, 16.059], [5.989, 7.0, 21.868], [4.221, 8.232, 19.773], [2.487, 9.73, 21.675], [9.492, 4.479, 21.675], [2.492, 3.226, 23.261], [5.992, 1.751, 21.884], [4.233, 1.543, 18.08], [9.441, 0.816, 18.21], [9.49, 1.754, 21.879], [7.741, 0.637, 22.172], [0.789, 5.644, 20.082], [6.044, 5.4, 17.842], [4.227, 5.386, 19.819], [2.488, 8.47, 23.254], [5.857, 8.079, 17.899], [6.162, 4.436, 19.583], [0.738, 5.889, 22.153], [7.744, 4.512, 23.633], [9.483, 9.729, 21.678], [9.544, 4.712, 19.505], [0.505, 7.57, 17.627], [0.74, 7.318, 23.681], [2.841, 5.115, 12.26], [0.369, 0.839, 14.561], [2.202, 7.886, 14.128], [7.521, 2.529, 16.677], [7.436, 4.081, 14.72], [1.284, 4.016, 16.26], [3.863, 6.757, 13.718], [0.61, 8.501, 19.464], [8.512, 0.111, 12.342], [6.826, 9.561, 15.348], [4.83, 1.774, 11.171], [7.216, 8.324, 12.294], [4.389, 2.784, 16.58], [8.876, 5.823, 14.934], [5.558, 4.401, 15.838], [2.06, 3.903, 14.405], [0.258, 6.823, 15.562], [1.012, 9.09, 16.289]]}, "run_times": ["melt and quench of 2 cells with the learned potential PET-MAD, 64 runs (162 atoms): 2,003 to 5,338 s each on 4 vCPUs (AMD EPYC, Intel Xeon).", "r²SCAN relaxation, 128 runs (162 atoms): 145 to 901 s each on 16 vCPUs (AMD EPYC, Intel Xeon).", "HSE06 single point, 4 runs (162 atoms): 586 to 920 s each on 16 vCPUs (AMD EPYC, Intel Xeon)."]}